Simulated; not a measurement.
{"formula": "SiNF", "space_group": "Pmn2_1", "property": "orbital make-up of the electronic states", "method": {"name": "r²SCAN+rVV10, with Löwdin's projections of the states", "program": "our DFT code", "known_error": "In our tests on 61 crystals, our DFT code and VASP agreed within 0.05 eV on a centre and 1 point on a share nine times in ten, but another choice of orbitals often changes a share by 10 to 60% of itself, and typically moves a centre by 0.1 eV, or by 0.3 for an early metal's d and 0.7 for a metal's p."}, "notes": ["Our DFT code projects the states on free atoms' orbitals, made orthogonal by Löwdin's method, and our own script averages over energy, so counts and shares are approximate.", "A shell's centre is the mean energy of the middle 80% of its filled states, over all its element's atoms, and its marks are the means around their 10% and 90% points. Its count includes its share of the bonds, so a formally empty shell has one too.", "What a shell has below the lowest energy that is counted, as in the 2s bands of N, O and F, is left out, so its count can be short.", "Energies are from the valence-band top, and states are counted down to −12 eV. A shell may have gaps between its marks, so its centre is a mean and needn't be a level. Weight in a distant band can pull a mark far out, and the centre too.", "The shares of the highest filled and the lowest empty state are means over any states that are degenerate with them. Those within 0.3 eV can differ, since a flatter band nearby can outweigh that state.", "The remaining notes are on the crystal's structure and ground state.", "The gap in r²SCAN+rVV10 is typically 20 to 30% too narrow, by our tests."], "caution": "Some of these results are doubtful; see the notes after them.", "structure": {"cell": {"a": 2.892, "b": 4.823, "c": 4.829}, "sites": [["Si", "2a", 0, 0.1114, 0], ["N", "2a", 0, 0.984, 0.3332], ["F", "2a", 0, 0.4399, 0.0243]], "relaxed_in": "r²SCAN+rVV10", "starting_structure": "a calculated one from the Alexandria database"}, "values": {"filled_shells": {"Si 3p": {"electrons_per_atom": 1.0, "centre_eV": -5.15, "lower_mark_eV": -7.5, "upper_mark_eV": -2.3}, "N 2p": {"electrons_per_atom": 4.6, "centre_eV": -3.64, "lower_mark_eV": -7.8, "upper_mark_eV": -0.7}, "F 2p": {"electrons_per_atom": 5.6, "centre_eV": -4.49, "lower_mark_eV": -6.6, "upper_mark_eV": -2.8}}, "shares_within_0.3_eV_of_the_valence_band_top_percent": {"N 2p": 88, "F 2p": 7, "Si 3p": 2, "the rest": 2}, "shares_within_0.3_eV_of_the_conduction_band_bottom_percent": {"Si 3p": 36, "F 2p": 2, "N 2p": 2, "the rest": 60}, "shares_of_the_highest_filled_state_percent": {"N 2p": 90, "F 2p": 7, "Si 3p": 2, "the rest": 2}, "shares_of_the_lowest_empty_state_percent": {"Si 3p": 41, "F 2p": 2, "N 2p": 1, "the rest": 56}}, "ground_state": {"method": "r²SCAN+rVV10", "program": "our DFT code", "energy_above_hull_meV_per_atom": 13, "magnetic_order": "none"}, "notes_on_the_results": {"notes": ["The rest of the states lies in shells that aren't named, such as most elements' outer s, or in no orbital, as between the atoms. At the conduction-band bottom it is so large that the named shells are a poor description.", "The remaining notes are on the crystal's structure and ground state.", "The crystal lies 13 meV per atom above another structure of this formula, one from our own calculations in space group Pca2_1."]}, "run_times": {"this_property": ["Our DFT code, r²SCAN+rVV10 single point with density of states (6 atoms, 225 k-points, 2,736-point k-mesh for the density of states): 9 s on 16 vCPUs (AMD EPYC)."]}}